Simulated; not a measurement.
{"formula": "Y6O5F8", "space_group": "C222", "property": "spontaneous polarisation and its reversal", "method": {"name": "the symmetry of the structure as r²SCAN relaxed it, within 0.03 Å", "program": "dft", "known_error": "A shallow polar well can be lost in this method, as that of SbSI, a real ferroelectric, was in our tests."}, "notes": ["The remaining notes are on the crystal's structure and ground state.", "The gap in r²SCAN is typically 20 to 30% too narrow, by our tests."], "caution": "The crystal's structure or ground state is in some doubt; see the notes after the results.", "structure": {"cell": {"a": 5.457, "b": 17.274, "c": 5.463}, "sites": [["Y", "4k", 0.25, 0.25, 0.7964], ["Y", "8l", 0.2318, 0.0877, 0.213], ["O", "2a", 0, 0, 0], ["O", "4g", 0, 0.1705, 0], ["O", "4g", 0, 0.3396, 0], ["F", "2b", 0, 0.5, 0], ["F", "2d", 0, 0, 0.5], ["F", "4h", 0, 0.1473, 0.5], ["F", "4h", 0, 0.2906, 0.5], ["F", "4h", 0, 0.4315, 0.5]], "relaxed_in": "r²SCAN", "starting_structure": "a calculated one from the Materials Project"}, "values": {"spontaneous_polarisation_μC_per_cm2": 0}, "ground_state": {"method": "r²SCAN", "program": "dft", "energy_above_hull_meV_per_atom": 77, "magnetic_order": "none"}, "notes_on_the_results": {"notes": ["The polar starting structure relaxes into one that isn't polar, and so has nothing to reverse.", "The remaining notes are on the crystal's structure and ground state.", "The crystal's relaxation began in space group C2 with 19 atoms in the primitive cell, and ended within 0.03 Å of the higher symmetry of space group C222.", "Another structure of this formula, one from the Materials Project in space group P2_1/c, lies 64 meV per atom below the crystal."]}}